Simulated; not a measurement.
{"what": "The least recoil energy that knocks NH off a surface, as in sputtering and in the ion step of plasma atomic layer etching", "surface": "β-Si₃N₄(0001) with 6.0 F and 6.0 NH per nm²", "kick": "It's given to the group NH, led by its N, along the outward normal. All its atoms get the same velocity, whereas a real collision usually hits one. Of a recoil of the N alone, only 93% would be the motion of the group as a whole, so its threshold could be quite different.", "series": "Other records change the material, its ending, the modifier, its coverage, the kicked atoms or the angle.", "method": "Born–Oppenheimer molecular dynamics in plane-wave PAW DFT, with r²SCAN in VASP, a cutoff of 400 eV and no dipole correction. It has Γ alone, Gaussian smearing of 0.08 eV, whose free energy it follows, and the PAW files F, H, N and Si.", "search": "The kicked atoms are given one common velocity, and the rest start still, at 0 K. Velocity Verlet moves them on VASP's forces, with no thermostat and a time step that keeps each move under about 0.1 Å. As bonds stretch, the electrons are solved again from spin-polarised starts, and a lower state is taken. A trial near the threshold then goes back to about where that state became the lower. The energy that it still gains is added to the outward motion of the kicked atoms and their ligands. A trial ends once the leading atom has turned back, or has come clear, with whatever it carries, by 2.5 Å more than the covalent radii's sum and at least 4 Å, or by 0.8 Å less once it's over the whole slab and pulled by under 0.2 eV/Å. One that does neither in 1.6 ps or 700 steps, or that nears the slab's next image, counts as not leaving. One that is clear counts as leaving if it has energy to spare. That is its kinetic energy along the normal, less the binding that remains and the numerical drift of the total energy, of which a hot molecule, or one with atoms that weren't kicked, is charged only its rise's share. The binding comes from the slab and the fragment calculated apart, each neutral and as it stands. Kicks are tried until one that takes it off and one that doesn't lie within 6%. That assumes that a stronger kick never does less, which can fail where the atom runs into others or can take them with it. Where that seemed likely, a weaker kick was tried too.", "limits": "This is one site and one direction, and counts only the first flight. What leaves is taken to be neutral, and the electrons stay in their lowest state that was found. Their total spin is free to change, which a real flight may be too quick for, and would then cost more. There are no vibrations, which would spread the threshold, and no spin–orbit coupling, which would lower it for a heavy open-shell atom. It isn't the ion energy at which sputtering begins, since an ion passes on only part of its energy, and that has to be turned outwards.", "check_against_measurements": "Three thresholds in r²SCAN were checked against electron-beam damage. A threshold's largest part is the energy to free an atom, which was checked by 24 elements' cohesive energies, without zero-point or spin–orbit terms. In r²SCAN those are a mean of 0.36 eV (6%) off, and the differences between elements 0.51 eV (25%), of which 94% have the right sign. The three thresholds meet the marks that were set beforehand, and those differences miss theirs, of 20%. Neither check has a surface of this sort, so it's unchecked.", "slab": "F₉H₂₇N₆₀Si₄₅, over 150 Å². The slab was cut from the bulk crystal, with five atomic planes. Its lowest layers are held at the bulk's places, and their cut bonds are capped with H. Its top was annealed with the learned potential PET-MAD-S 1.6, and r²SCAN+rVV10 then chose among several forms. The crystal's own narrow channels run straight through the slab, to its held back. Its lowest empty level lies at its back. Its lattice is r²SCAN+rVV10's, from our DFT code. Its free atoms were relaxed in r²SCAN in VASP, to a largest force of 0.04 eV/Å.", "threshold_in_r²SCAN": {"eV": 11.8, "between_eV": [11.56, 12.06], "found": "as the middle of those two kicks, to within 2.1%", "the_N_leaves_just_above_it_as": "NH", "ratio_to_the_frozen_removal_energy": 1.55}, "the_kicked_atoms": {"about": "In r²SCAN, before the kick. Bonds are judged by distance, up to 1.25 times the covalent radii's sum, but none is counted between a compound's cations, and only one for an H on a non-metal. Bader's charges scatter by about 0.1 e between like atoms.", "kicked_mass_Da": 15.0, "depth_of_the_N_under_the_highest_atom_Å": 1.32, "bonds_to_the_rest_Å": {"N–Si": [1.69, 1.71]}, "bonds_within_the_group_Å": {"N–H": [1.02]}, "Bader_charges_e": {"the_kicked_N": -1.98, "the_whole_group": -1.51, "mean_of_the_atoms_that_hold_it": {"Si": 3.1}}, "the_slab's_gap_on_these_k_points_eV": 4.95}, "frozen_removal_energy": {"about": "The energy to take the kicked atoms far away with every atom frozen, theirs and the slab's, as single points on the r²SCAN structure. The slab and the free atoms are each neutral, and each the lowest that a few starting spins led to. The other methods start from r²SCAN's electronic states, and only rVV10 has long-range dispersion. Nothing relaxes, so it's more than a desorption energy.", "eV": {"r²SCAN": 7.62, "r²SCAN+rVV10": 7.74, "PBEsol": 7.86, "RPBE": 6.87, "HSE06": 7.58}, "the_methods": "agree that it costs energy", "spread_eV": 0.99, "spread_%_of_r²SCAN's": 13.0, "moments_in_r²SCAN_μB": {"free NH": 2, "the slab that is left": 0.0}}, "trials_in_r²SCAN": [{"kick_eV": 10.96, "outcome": "the N turned back", "after_fs": 100, "steps_calculated": 90, "highest_rise_of_the_group's_centre_Å": 2.51, "gained_by_changes_of_spin_state_eV": 0.03, "drift_of_the_total_energy_%_of_the_kick": 0.9}, {"kick_eV": 11.56, "outcome": "the N turned back", "after_fs": 69, "steps_calculated": 80, "highest_rise_of_the_group's_centre_Å": 2.8, "gained_by_changes_of_spin_state_eV": 0.06, "drift_of_the_total_energy_%_of_the_kick": 0.4}, {"kick_eV": 12.06, "outcome": "NH leaves", "after_fs": 106, "steps_calculated": 110, "highest_rise_of_the_group's_centre_Å": 4.53, "kinetic_energy_along_the_normal_eV": 0.47, "binding_that_remains_eV": 0.04, "spare_eV": 0.39, "gained_by_changes_of_spin_state_eV": 0.07, "drift_of_the_total_energy_%_of_the_kick": 0.8}, {"kick_eV": 12.58, "outcome": "NH leaves", "after_fs": 59, "steps_calculated": 65, "highest_rise_of_the_group's_centre_Å": 3.91, "kinetic_energy_along_the_normal_eV": 1.89, "binding_that_remains_eV": 0.05, "spare_eV": 1.8, "gained_by_changes_of_spin_state_eV": 0.08, "drift_of_the_total_energy_%_of_the_kick": 0.5}, {"kick_eV": 13.7, "outcome": "NH leaves", "after_fs": 64, "steps_calculated": 60, "highest_rise_of_the_group's_centre_Å": 4.99, "kinetic_energy_along_the_normal_eV": 3.68, "binding_that_remains_eV": 0.05, "spare_eV": 3.61, "gained_by_changes_of_spin_state_eV": 0.31, "drift_of_the_total_energy_%_of_the_kick": 0.1}], "the_slowest_flight_that_left": {"about": "In r²SCAN, after the kick of 12.06 eV. The rise, the kinetic energy and the pull are along the normal, for the centre of mass of the kicked atoms with any ligands that hung on them, less any that have broken away. Their moment is that within the PAW spheres, which hold only part of it.", "columns": ["fs", "rise_Å", "kinetic_energy_eV", "the_cell's_potential_energy_eV", "pull_back_eV_per_Å", "moment_μB"], "rows": [[4.46, 0.54, 9.82, 2.22, 6.88, 0.0], [9.73, 1.06, 5.86, 5.75, 7.29, 0.0], [16.45, 1.57, 3.36, 7.02, 3.42, 0.38], [24.87, 2.06, 2.15, 7.53, 1.8, 0.88], [35.13, 2.55, 1.53, 8.96, 1.17, 0.97], [47.59, 3.02, 0.77, 9.63, 1.22, 1.12], [65.06, 3.51, 0.53, 9.88, 0.28, 1.24], [84.9, 4.01, 0.47, 9.02, 0.01, 1.26], [105.01, 4.51, 0.47, 8.37, 0.02, 1.27]], "hardest_pull_eV_per_Å": 7.78, "at_a_rise_of_Å": 0.89, "as_NH_comes_clear": {"angle_from_the_normal_deg": 42, "kinetic_energy_of_its_sideways_motion_eV": 0.39, "kinetic_energy_of_its_rotation_and_vibration_eV": 0.41, "kinetic_energy_of_the_slab_eV": 2.52, "largest_move_of_an_atom_of_the_slab_Å": 0.36}}, "tests_of_the_method": {"The frozen removal energy in r²SCAN on a shifted 2×2 mesh": {"eV": 7.62, "difference_eV": 0.0, "difference_%": 0.0}}, "structure": {"about": "In Å, with atoms counted from 0.", "cell": [[13.158, 0.0, 0.0], [-6.579, 11.395, 0.0], [0.0, 0.0, 22.3]], "symbols": ["Si", "Si", "Si", "Si", "Si", "Si", "Si", "Si", "Si", "N", "N", "N", "N", "N", "N", "N", "N", "N", "N", "N", "N", "Si", "Si", "Si", "Si", "Si", "Si", "Si", "Si", "Si", "N", "N", "N", "N", "N", "N", "N", "N", "N", "N", "N", "N", "Si", "Si", "Si", "Si", "Si", "Si", "Si", "Si", "Si", "N", "N", "N", "N", "N", "N", "N", "N", "N", "N", "N", "N", "Si", "Si", "Si", "Si", "Si", "Si", "Si", "Si", "Si", "N", "N", "N", "N", "N", "N", "N", "N", "N", "N", "N", "N", "Si", "Si", "Si", "Si", "Si", "Si", "Si", "Si", "Si", "N", "N", "N", "N", "N", "N", "N", "N", "N", "N", "N", "N", "H", "H", "H", "H", "H", "H", "H", "H", "H", "H", "H", "H", "H", "H", "H", "H", "H", "H", "H", "H", "H", "H", "H", "H", "H", "H", "H", "F", "F", "F", "F", "F", "F", "F", "F", "F"], "positions": [[1.52, 2.207, 3.197], [1.52, 9.804, 3.197], [8.099, 6.006, 3.197], [3.908, 4.011, 3.197], [10.487, 0.212, 3.197], [-2.672, 7.809, 3.197], [1.152, 5.177, 3.197], [7.731, 1.378, 3.197], [7.731, 8.975, 3.197], [2.193, 3.798, 3.197], [8.772, 0.0, 3.197], [-4.386, 7.597, 3.197], [-0.203, 9.989, 3.197], [6.376, 6.19, 3.197], [-0.203, 2.392, 3.197], [4.609, 2.426, 3.197], [4.609, 10.023, 3.197], [-1.97, 6.225, 3.197], [-4.406, 10.375, 3.197], [2.173, 6.577, 3.197], [8.752, 2.779, 3.197], [5.059, 1.591, 4.649], [5.059, 9.188, 4.649], [-1.52, 5.39, 4.649], [-3.908, 11.183, 4.649], [2.672, 7.384, 4.649], [9.251, 3.586, 4.649], [-1.152, 10.017, 4.649], [5.427, 6.218, 4.649], [-1.152, 2.42, 4.649], [4.386, 0.0, 4.649], [4.386, 7.597, 4.649], [-2.193, 3.798, 4.649], [0.203, 5.205, 4.649], [6.782, 1.406, 4.649], [6.782, 9.003, 4.649], [1.97, 1.372, 4.649], [1.97, 8.969, 4.649], [8.549, 5.171, 4.649], [4.406, 4.818, 4.649], [10.985, 1.02, 4.649], [-2.173, 8.617, 4.649], [1.51, 2.211, 6.091], [1.51, 9.808, 6.09], [8.089, 6.01, 6.09], [3.909, 4.0, 6.091], [10.489, 0.202, 6.091], [-2.669, 7.799, 6.09], [1.159, 5.184, 6.09], [7.739, 1.386, 6.09], [7.739, 8.983, 6.091], [2.193, 3.798, 6.103], [8.772, 0.0, 6.103], [-4.386, 7.597, 6.103], [-0.219, 9.982, 6.104], [6.36, 6.183, 6.105], [-0.219, 2.385, 6.105], [4.623, 2.416, 6.105], [4.623, 10.013, 6.104], [-1.956, 6.215, 6.104], [-4.404, 10.393, 6.105], [2.174, 6.594, 6.104], [8.753, 2.796, 6.104], [5.077, 1.589, 7.57], [5.076, 9.185, 7.57], [-1.503, 5.387, 7.57], [-3.914, 11.199, 7.57], [2.664, 7.4, 7.57], [9.243, 3.602, 7.57], [-1.162, 10.003, 7.57], [5.417, 6.204, 7.57], [-1.162, 2.406, 7.57], [4.386, 0.0, 7.677], [4.386, 7.597, 7.677], [-2.193, 3.798, 7.676], [0.214, 5.17, 7.536], [6.793, 1.371, 7.536], [6.793, 8.968, 7.536], [1.995, 1.399, 7.536], [1.995, 8.996, 7.536], [8.574, 5.198, 7.536], [4.37, 4.827, 7.536], [10.949, 1.028, 7.536], [-2.209, 8.625, 7.536], [1.546, 2.218, 8.98], [1.546, 9.815, 8.98], [8.124, 6.017, 8.98], [3.885, 4.028, 8.98], [10.465, 0.229, 8.98], [-2.694, 7.826, 8.98], [1.149, 5.149, 8.979], [7.728, 1.351, 8.979], [7.728, 8.948, 8.979], [2.193, 3.798, 9.135], [8.773, 0.0, 9.135], [-4.386, 7.597, 9.135], [-0.141, 9.947, 8.944], [6.438, 6.149, 8.944], [-0.141, 2.35, 8.944], [4.615, 2.501, 8.944], [4.615, 10.098, 8.944], [-1.965, 6.299, 8.944], [-4.475, 10.343, 8.944], [2.105, 6.545, 8.944], [8.684, 2.746, 8.944], [4.546, 1.866, 2.36], [4.546, 9.463, 2.36], [-2.033, 5.664, 2.36], [-3.89, 10.602, 2.359], [2.69, 6.803, 2.359], [9.268, 3.005, 2.359], [-0.657, 10.323, 2.36], [5.922, 6.525, 2.36], [-0.657, 2.727, 2.36], [1.971, 1.461, 2.0], [1.971, 9.058, 2.0], [8.55, 5.26, 2.0], [4.328, 4.775, 2.0], [10.907, 0.976, 2.0], [-2.251, 8.573, 2.0], [0.28, 5.159, 2.0], [6.859, 1.361, 2.0], [6.859, 8.958, 2.0], [4.643, 1.978, 9.814], [4.64, 9.573, 9.814], [-1.939, 5.775, 9.814], [-4.035, 10.629, 9.814], [2.547, 6.829, 9.813], [9.124, 3.032, 9.814], [-0.609, 10.185, 9.814], [5.971, 6.391, 9.813], [-0.608, 2.59, 9.813], [2.047, 1.398, 10.263], [2.047, 8.996, 10.263], [8.625, 5.197, 10.263], [4.343, 4.872, 10.263], [10.923, 1.074, 10.263], [-2.236, 8.67, 10.263], [0.192, 5.122, 10.264], [6.771, 1.324, 10.264], [6.771, 8.922, 10.264]], "held_atoms": [0, 1, 2, 3, 4, 5, 6, 7, 8, 9, 10, 11, 12, 13, 14, 15, 16, 17, 18, 19, 20, 21, 22, 23, 24, 25, 26, 27, 28, 29, 30, 31, 32, 33, 34, 35, 36, 37, 38, 39, 40, 41, 105, 106, 107, 108, 109, 110, 111, 112, 113, 114, 115, 116, 117, 118, 119, 120, 121, 122], "kicked_atoms": [96, 129], "direction_of_the_kick": [0, 0, 1], "moves_of_over_0.2_Å_by_the_end_of_the_trial_at_12.06_eV": {"N 79": [0.19, -0.02, -0.12], "Si 85": [-0.01, -0.11, -0.18], "N 96": [1.99, 0.11, 4.63], "H 124": [-0.34, -0.08, -0.05], "H 127": [-0.18, 0.13, 0.05], "H 129": [2.86, 0.65, 3.13], "H 131": [-0.03, -0.21, 0.04], "F 139": [-0.12, 0.2, 0.1]}}, "run_times": ["r²SCAN relaxation in VASP (141 atoms): 1,030 s on 32 vCPUs (AMD EPYC).", "single point in VASP (r²SCAN), 7 runs (139 to 141 atoms): 100 to 908 s each on 32 vCPUs (AMD EPYC).", "single points of a free atom or molecule in VASP, in several spin states (r²SCAN), 4 runs (2 atoms): 54 to 76 s each on 16 vCPUs (AMD EPYC, Intel Xeon).", "a leg of a r²SCAN trajectory in VASP, 11 runs (141 atoms): 262 to 4,617 s each on 32 vCPUs (AMD EPYC, Intel Xeon).", "single points in VASP (r²SCAN, r²SCAN+rVV10, PBEsol, RPBE), 2 runs (139 to 141 atoms): 120 to 121 s each on 32 vCPUs (AMD EPYC, Intel Xeon).", "single points of a free atom or molecule in VASP, in several spin states (r²SCAN, r²SCAN+rVV10, PBEsol, RPBE) (2 atoms): 114 s on 16 vCPUs (AMD EPYC).", "r²SCAN single point in VASP, with Bader's charges by critic2 (141 atoms): 157 s on 32 vCPUs (AMD EPYC).", "single points in VASP (r²SCAN, HSE06), 2 runs (139 to 141 atoms): 552 to 842 s each on 32 vCPUs (AMD EPYC).", "single points of a free atom or molecule in VASP, in several spin states (r²SCAN, HSE06) (2 atoms): 69 s on 16 vCPUs (Intel Xeon)."]}